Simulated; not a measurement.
{"fragment": "NH2", "formula": "H2N", "covered_by": "CH*, 10 in the cell, or 9.8 a nm²", "face": "Ru(0001)", "about": "Part of a network of reactions for the thermal atomic layer deposition of Ru on itself. The slab was cut from the crystal at rev-vdW-DF2's lattice (a = 2.711, c = 4.276 Å), and is 6.4 Å thick, with its lowest 50% of atoms held. In rev-vdW-DF2's tests of this slab with Cl, CO and an adatom, a finer k-mesh than the energies' moved an energy of adsorption by up to 0.01 eV (0.5%), a wider cell (where the site was the same) by 0.01 eV (0.6%), and more held layers by 0.07 eV (3.3%), where the percentages are of those energies' mean size.", "method": "Plane-wave PAW DFT in our DFT code. rev-vdW-DF2 made the structures and vibrations, from starts that learned potentials proposed, and r²SCAN+rVV10, optB88-vdW and RPBE are single points on those structures. optB88-vdW is close kin to rev-vdW-DF2, so their agreement shows little. RPBE has no dispersion, so it binds large fragments too weakly, to the slab and to each other. A star marks what is adsorbed. Energies are electronic, with no zero-point energy unless they say so. PET-MAD ran with D3 dispersion. The slab is Ru64, with its lowest 32 atoms held, in a cell of 1.02 nm² by 22.5 Å, with a dipole correction. Its k-mesh is 2×2 shifted for structures and 3×3 shifted for energies, which are extrapolated from a Gaussian smearing of 0.2 eV. Each energy had a search for lower electronic states. rev-vdW-DF2's also tested for a magnet, and the other methods have spin only where it found one. In a bond or a structure the slab's atoms are marked (s) and the layer's (l), and z is from the slab's highest atom under the layer alone. Atoms count as bonded within 1.22 times the sum of their covalent radii plus 0.1 Å, and hollows of different stacking aren't told apart. Wavenumbers are with the slab held still, so by the reduced mass the stretch of a bond to one of its atoms is too low, by up to about half where that atom is much the lighter. The layer is held still too, so the stretch of a heavy atom's bond to one of its light atoms can be several times too low. The layer's copies are spectators, and whatever the equation names is added to them. Every structure has that same count, which stay whole on the slab but are arranged anew, and its energy is taken against the layer alone, as its own search arranged it, which needn't be the lowest way. What is added can squeeze the spectators into the rest of a small cell, which can cost more than on a wide face at this coverage. Only a metal atom that is added, bare or in a complex, may bond to spectators, and not if one of its ligands is their like. Any other bond to one counts as another species, and so as another step. Whether such a layer would form, or last at a process's temperature, isn't tested here.", "the_layer_alone_in_rev-vdW-DF2": {"copies_by_their_bonds": {"C to 3 Ru": 10}}, "known_errors": ["Against 9 binding energies of H, O and small molecules on Ru, Rh and Ir, derived from measurements, the mean absolute error was 0.33 eV (29% of the mean size) in rev-vdW-DF2, 0.49 (43%) in r²SCAN+rVV10, 0.33 (29%) in optB88-vdW and 0.29 (25%) in RPBE. In rev-vdW-DF2, all of them were too strong. RPBE's error is mostly that of NH₃ and two alkanes, which it binds too weakly or not at all. In rev-vdW-DF2, 7 differences between them of over 0.2 eV (0.61 on average) were 25% off, and 100% had the right sign. So rev-vdW-DF2 missed our pass mark (0.2 eV and 25%, with differences under 50% off and 85% right in sign). Trends between faces are barely tested. No measured case had a halogen, a precursor or a large ligand, or was on Mo or a compound.", "That check is of clean faces. Among spectators only two values were checked, water's binding among O on Ru and CO's barrier to burning among O on Rh (with 0.44 of a layer, against the measured 0.5), and the mean absolute error was 0.18 eV (20% of the mean size) in rev-vdW-DF2, 0.33 (37%) in r²SCAN+rVV10, 0.18 (21%) in optB88-vdW and 0.27 (30%) in RPBE. These are too few for a pass.", "A lower arrangement may exist. A fragment that is no step's reactant has seldom had such a start.", "Of 161 random states and tops on covered faces, a search twice as long from another seed found one lower by over 0.1 eV for 29 (18%), by 1.12 eV at most, and only a higher one for 25. It found one for 1 of the 2 that had none.", "In 14 random cases with no spin in the narrower cells, VASP's r²SCAN+rVV10 gave the saddles' heights over their two ends within 0.008 eV of this program's on average (1.0% of their mean size), and 0.04 eV at worst."], "search": "The learned potential PET-MAD relaxed 56 starts, and then 32 changes to the lowest. Some were set aside, as two spectators came within bonding distance (5 starts); a spectator broke up (5 starts). Another learned potential relaxed the lowest again. DFT relaxed 3 of the proposed structures.", "reaction": "NH3(g) → NH2* + 0.5 H2(g)", "its_energy_eV": {"covered": {"rev-vdW-DF2": -0.66, "r²SCAN+rVV10": -0.71, "optB88-vdW": -0.64, "RPBE": -0.02, "range": "0.69 eV, 136% of their mean size (0.07 eV without RPBE)", "signs": "too near zero to tell"}, "clean": {"rev-vdW-DF2": -0.75, "r²SCAN+rVV10": -0.81, "optB88-vdW": -0.73, "RPBE": -0.18}}, "rise_from_the_clean_face_eV": {"rev-vdW-DF2": 0.09, "r²SCAN+rVV10": 0.1, "optB88-vdW": 0.09, "RPBE": 0.16, "range": "0.07 eV, 64% of their mean size (0.01 eV without RPBE)", "signs": "agree"}, "in_rev-vdW-DF2": {"bonded": "N to 2 Ru", "bonded_on_the_clean_face": "N to 2 Ru", "bonds_to_the_slab_Å": {"N1–Ru(s)": [2.1, 2.11]}, "own_bonds_Å": {"N1–H2": 1.03, "N1–H3": 1.02}, "bader_charge_e": -0.31, "bader_charges_e": {"N1": -1.02, "H2": 0.35, "H3": 0.37}, "work_function_eV": {"the_layer_alone": 4.29, "with_it": 4.01}, "wavenumbers_cm-1": "196 326 494 643 680 717 1486 3309 3404", "to_the_nearest_spectators_Å": ["H3–C(l) 2.88", "N1–C(l) 2.97", "H3–C(l) 3.02"], "structure_Å": "N1 0.00 0.00 1.54; H2 -0.75 0.41 2.11; H3 0.70 -0.41 2.16; Ru(s) -0.45 -1.10 -0.19; Ru(s) 0.83 1.12 -0.04; C(l) 2.14 -2.72 1.21; C(l) 2.20 1.97 1.18; C(l) 3.57 -0.40 1.22"}, "run_times": ["a search for a fragment's layers with the learned potential PET-MAD (104 atoms): 704 s on 16 vCPUs (AMD EPYC).", "anneals by molecular dynamics, and relaxations with a learned potential, and not DFT (84 atoms): 109 s on one shared H100.", "relaxations with a learned potential, and not DFT, 2 runs (84 to 87 atoms): 1 s each on one shared H100.", "rev-vdW-DF2 relaxation of a slab in our DFT code, 7 runs (84 to 87 atoms): 39 to 149 s each on 16 vCPUs (AMD EPYC, Intel Xeon).", "rev-vdW-DF2 single point on a slab in our DFT code, with a search for lower electronic states, 3 runs (84 to 87 atoms): 26 to 546 s each on 16 vCPUs (AMD EPYC, Intel Xeon).", "a search for a fragment's poses with the learned potential PET-MAD (67 atoms): 60 s on 16 vCPUs (AMD EPYC).", "a search for a fragment's poses among spectators with the learned potential PET-MAD (87 atoms): 239 s on 16 vCPUs (Intel Xeon).", "r²SCAN+rVV10 single point on a slab in our DFT code, with a search for lower electronic states, 2 runs (84 to 87 atoms): 123 to 126 s each on 16 vCPUs (AMD EPYC).", "optB88-vdW single point on a slab in our DFT code, with a search for lower electronic states, 2 runs (84 to 87 atoms): 40 to 86 s each on 16 vCPUs (AMD EPYC, Intel Xeon).", "RPBE single point on a slab in our DFT code, with a search for lower electronic states, 2 runs (84 to 87 atoms): 27 to 84 s each on 16 vCPUs (AMD EPYC, Intel Xeon).", "rev-vdW-DF2 force constants of an adsorbate by finite differences in our DFT code (87 atoms): 837 s on 16 vCPUs (Intel Xeon)."]}